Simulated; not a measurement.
{"formula": "La3Ir4Ga2", "space_group": "C2/m", "property": "plasma frequency and Fermi velocity", "method": {"name": "r²SCAN", "program": "The DFT code and BoltzTraP2 26.3.1", "known_error": "In our tests on 28 metals, its plasma frequencies missed the measured ones by 13% in the median and were mostly too high, most of all in the magnets Fe and FeSn, at 1.7 and 2.6 times the measured."}, "notes": ["BoltzTraP2 interpolated the bands from 2393 irreducible k-points. The sums over the Fermi surface are at 300 K, without spin–orbit coupling. The plasma frequency is Drude's, unscreened. All electrons are taken to have one mean free path λ, which isn't calculated. Correlations that make electrons heavier are left out."], "structure": {"cell": {"a": 10.581, "b": 4.238, "c": 8.746, "beta": 99.03}, "sites": [["La", "2a", 0, 0, 0], ["La", "4i", 0.3799, 0, 0.6208], ["Ir", "4i", 0.0925, 0, 0.6343], ["Ir", "4i", 0.2783, 0, 0.911], ["Ga", "4i", 0.3179, 0, 0.215]], "relaxed_in": "r²SCAN", "starting_structure": "a calculated one from the Open Quantum Materials Database"}, "values": {"plasma_frequency_eV": 3.29, "rms_fermi_velocity_1e5_m_per_s": 3.92, "resistivity_times_mean_free_path_1e-16_ohm_m2": 19.1, "lowest_plasma_frequency_eV": 2.22, "highest_plasma_frequency_eV": 4.1, "resistivity_times_mean_free_path_along_best_axis_1e-16_ohm_m2": 13.7, "resistivity_times_mean_free_path_along_worst_axis_1e-16_ohm_m2": 36.4}, "ground_state": {"method": "r²SCAN", "program": "dft", "energy_above_hull_meV_per_atom": 78, "magnetic_order": "none"}, "notes_on_the_results": {"notes": ["The plasma frequency is 4.10 eV along b, 3.28 normal to the ab plane and 2.22 along a, with a root mean square of 3.29. On their own k-mesh, these sums have 0.58 states per eV and atom at the Fermi level.", "The resistivity times λ is 13.7 × 10⁻¹⁶ Ω m² along b, 17.9 at 2° from the normal to the ab plane and 36.4 at 2° from a, with a harmonic mean of 19.1."]}, "run_times": {"this_property": ["r²SCAN single point with band energies, 8 runs (9 atoms, 240 k-points): from 20 s (bands at 124 k-points) to 76 s (bands at 1,197 k-points) on 16 vCPUs (Intel Xeon), summing to 5.0 min.", "BoltzTraP2, band interpolation and Boltzmann transport, 4 runs (9 atoms, 5 bands): from 3 s (124 irreducible k-points) to 27 s (2,393 irreducible k-points) on 4 vCPUs (AMD EPYC), summing to 39 s.", "Together these used 83 vCPU-minutes."]}}